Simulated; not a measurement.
{"formula": "Cs3BiSe3", "space_group": "P2_13", "property": "large polarons", "method": {"name": "r²SCAN+rVV10, by Fröhlich's model and Feynman's solution of it, from the band masses, the Born charges and the vibrations at Γ, with the response to a field in r²SCAN", "program": "dft", "known_error": "In our tests on six simple semiconductors and halides, the electrons' coupling lay within 20% of the value that follows from measurements in five (listed by Devreese, arXiv:cond-mat/0004497) and was half of it in CuCl (whose measured phonon we took from memory), and holes, edges of d or f bands and compounds of Pb, Bi or Po weren't tested."}, "notes": ["Spin–orbit coupling is left out. Where an edge is made of the levels of Bi or Se, other than s levels, it can change that carrier's mass severalfold, and the other values change with the mass.", "Masses are in electron masses, at the polar phonons' energy from each band edge, and α is the Fröhlich coupling. The model leaves out short-range forces, which can trap a carrier whatever its α.", "Here k is in the reciprocal vectors of the cell that is given.", "The remaining notes are on the crystal's structure and ground state.", "Without spin–orbit coupling, the gap in r²SCAN+rVV10 of a compound of Pb, Bi or Po can be far wider than the real one, as it is in PbTe and Bi₂Te₃.", "With spin–orbit coupling a gap in r²SCAN+rVV10 is usually too narrow, so it needn't be nearer the real one than the gap without."], "caution": "Some of these results are doubtful; see the notes after them.", "values": {"electron_frohlich_coupling": null, "electron_polaron_binding_meV": null, "electron_polaron_mass_m_e": null, "hole_frohlich_coupling": null, "hole_polaron_binding_meV": null, "hole_polaron_mass_m_e": null, "mean_longitudinal_polar_phonon_meV": null}, "structure": {"cell": {"a": 10.538}, "sites": [["Cs", "4a", 0.0674, 0.0674, 0.0674], ["Cs", "4a", 0.3126, 0.3126, 0.3126], ["Cs", "4a", 0.8239, 0.8239, 0.8239], ["Bi", "4a", 0.5322, 0.5322, 0.5322], ["Se", "12b", 0.0028, 0.2077, 0.3915]], "relaxed_in": "r²SCAN+rVV10", "starting_structure": "a calculated one from the Materials Project"}, "ground_state": {"method": "r²SCAN+rVV10", "program": "dft", "energy_above_hull_meV_per_atom": 0, "magnetic_order": "none"}, "notes_on_the_results": {"notes": ["A polar vibration is so soft that the coupling depends on small errors in the forces. The lowest polar one lies at 29 cm⁻¹, and its kinetic energy is 39% Bi, 33% Cs and 28% Se. Adding (2.5 meV)² to the square of each vibration's energy changes the coupling by more than our limit of 8%.", "ε∞ is 4.05 and ε₀ is 7.65, and 1/ε∞ − 1/ε₀, as a mean over directions, is 0.116. The longitudinal polar modes that screen most lie between 7 and 24 meV. One mean stands for them only roughly. Of all this, only ε∞ counts as a value.", "Electrons, at a point near k = (0.17, 0.17, 0.17): the conductivity mass is 2.9, and α uses ⟨√m⟩² = 4.2. Summed over the polar modes, α is 7.92, and with a mean phonon of 13 meV the length √(ħ/2mω) is 8.4 Å. The polaron is bound by 125 meV, and its mass is 1300. With the band's anisotropy, the coupling is taken to add to the polaron's mass as α = 13.12 would in a round band. By direction and band, the masses run from about 0.89 to 9.8 or more, so one mass stands for them only roughly. The polaron's binding and mass are unsure, since so strongly coupled a carrier may well trap itself and hop, which a large polaron's model doesn't describe. None of these numbers for the electrons counts as a value, since they rest on that soft vibration.", "Holes, at a point near k = (0.44, 0, 0): the conductivity mass is 5.4, and α uses ⟨√m⟩² = 5.8, over 2 bands. Summed over the polar modes, α is 9.38, and with a mean phonon of 13 meV the length √(ħ/2mω) is 7.1 Å. The polaron is bound by 160 meV, and its mass is 700. The bands' mixing, which is left out, would make the polaron heavier. By direction and band, the masses run from about 2.7 to 11 or more, so one mass stands for them only roughly. The polaron's binding and mass are unsure, since so strongly coupled a carrier may well trap itself and hop, which a large polaron's model doesn't describe. None of these numbers for the holes counts as a value, since they rest on that soft vibration.", "The remaining notes are on the crystal's structure and ground state.", "The ground state's band edges weren't searched for again with spin–orbit coupling, so its gap with that may be too wide."]}, "run_times": {"this_property": ["r²SCAN+rVV10 finite-difference Γ-point phonons with their ground state (28 atoms, 3×3×3 k-mesh): 7.7 min on 16 vCPUs (Intel Xeon).", "r²SCAN DFPT permittivity and Born charges with their ground state (28 atoms, 3×3×3 k-mesh, further k-points of its own for the field's response): 32 s on 16 vCPUs (AMD EPYC).", "r²SCAN+rVV10 single point with band energies, 4 runs (28 atoms, 3×3×3 k-mesh): from 7 s (bands at 1 k-point) to 4.7 min (bands at 134 k-points) on 16 vCPUs, summing to 7.8 min.", "Together these used 4.3 vCPU-hours."]}}